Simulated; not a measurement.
{"formula": "Y2MnGa8", "space_group": "P4/mmm", "property": "electric field gradients and quadrupole couplings", "method": {"name": "r²SCAN", "program": "dft", "known_error": "In our tests on 74 crystals, none a known magnet or with a U, 83 quadrupole couplings lay typically 10% from the measured ones, but small ones can be far off, and in four salts with nearly degenerate d orbitals Fe's Mössbauer splittings were mostly 1.6 to 3 times too large."}, "notes": ["The gradients are for atoms at rest. Vzz is the tensor's principal value of largest size. A coupling is the size of eQVzz/h, for the isotope's tabulated quadrupole moment Q (Stone, IAEA, INDC(NDS)-0833, 2021). A site's number counts its element's sites in the structure's order.", "The gradients are those of the magnetic state, whose order, uneven filling of the orbitals or slight distortion can give a site a gradient or an asymmetry that the structure's symmetry forbids. Where it makes a site's atoms differ, the largest is given. An NQR line leaves out the hyperfine field of that order, which would split it.", "The remaining notes are on the crystal's structure and ground state.", "r²SCAN can give a metal moments that are too large, or that the real one lacks, and can choose the wrong order."], "caution": "Some of these results are doubtful; see the notes after them.", "values": {"sites": {"Y": {"Vzz_1e21_V_per_m2": -1.34, "asymmetry": 0.0}, "Mn": {"Vzz_1e21_V_per_m2": 1.37, "asymmetry": 0.0, "isotope": "55Mn", "quadrupole_coupling_size_MHz": 11.0, "highest_NQR_line_MHz": 3.29}, "Ga1": {"Vzz_1e21_V_per_m2": 7.28, "asymmetry": 0.05, "Vzz_axis": "at right angles to c", "isotope": "69Ga", "quadrupole_coupling_size_MHz": 30.1, "highest_NQR_line_MHz": 15.1}, "Ga2": {"Vzz_1e21_V_per_m2": 6.35, "asymmetry": 0.0, "Vzz_axis": "along c", "isotope": "69Ga", "quadrupole_coupling_size_MHz": 26.3, "highest_NQR_line_MHz": 13.1}, "Ga3": {"Vzz_1e21_V_per_m2": 11.3, "asymmetry": 0.51, "Vzz_axis": "at right angles to c", "isotope": "69Ga", "quadrupole_coupling_size_MHz": 46.7, "highest_NQR_line_MHz": 24.3}}}, "structure": {"cell": {"a": 4.277, "c": 11.111}, "sites": [["Y", "2g", 0, 0, 0.3092], ["Mn", "1a", 0, 0, 0], ["Ga", "2e", 0, 0.5, 0.5], ["Ga", "2h", 0.5, 0.5, 0.3062], ["Ga", "4i", 0, 0.5, 0.1198]], "relaxed_in": "r²SCAN", "starting_structure": "a calculated one, made by putting other elements into a structure from the Materials Project or the Crystallography Open Database and relaxing it with the learned potential PET-OMat"}, "ground_state": {"method": "r²SCAN", "program": "dft", "energy_above_hull_meV_per_atom": 47, "magnetic_order": "antiferromagnetic"}, "notes_on_the_results": {"notes": ["By Löwdin's projections, Ga1's p orbital along the axis of Vzz holds 0.55 electrons, and the two across it 0.72 each on average; Ga2's p orbital along the axis of Vzz holds 0.57 electrons, and the two across it 0.72 each on average; Ga3's p orbital along the axis of Vzz holds 0.55 electrons, and the two across it 0.78 each on average. These counts move charge from anions to cations, so they compare only between sites with like neighbours, and to about 0.03 electron. In our tests such counts followed large changes of a gradient, but not always those of about 10%.", "At Y and Mn, a coarser mesh of k-points may change the gradient by up to a quarter, or by 0.04 × 10²¹ V/m² where it is small."]}, "run_times": {"this_property": ["r²SCAN single point with electric field gradients, 2 runs (22 atoms, spin-polarised): 56 s (243 k-points) and 83 s (512 k-points) on 16 vCPUs (AMD EPYC).", "r²SCAN single point (22 atoms, 256 k-points, spin-polarised): 65 s on 16 vCPUs (AMD EPYC).", "Together these used 54 vCPU-minutes."]}}